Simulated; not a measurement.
{"formula": "Sc4ZnGa3", "space_group": "R-3m", "property": "Bader charges", "method": {"name": "r²SCAN, with Bader's analysis of the density", "program": "our DFT code", "known_error": "In our tests on over 100 crystals, our DFT code's and VASP's mean charges of an element differed by 0.01 e in the median, and by about 0.3 e at most, in perchlorates, where our DFT code's match a calculation with all the electrons."}, "notes": ["A Bader charge is not an oxidation state: in a salt it's usually smaller, and in an alloy it also counts how the atoms share the space.", "Our own script averages the atoms' charges, and gives any maximum of the density on a bond between two like atoms of a non-metal or metalloid to those atoms.", "Electrons between the atoms, as in an electride, count as an atom's unless the density has a maximum there."], "structure": {"cell": {"a": 4.714, "c": 23.124}, "sites": [["Sc", "6c", 0, 0, 0.1253], ["Sc", "6c", 0, 0, 0.3754], ["Zn", "3a", 0, 0, 0], ["Ga", "3b", 0, 0, 0.5], ["Ga", "6c", 0, 0, 0.2529]], "relaxed_in": "r²SCAN", "starting_structure": "a calculated one from the Alexandria database"}, "values": {"mean_charges_e": {"Sc": 1.39, "Zn": -1.09, "Ga": -1.49}, "mean_basin_volumes_Å3": {"Sc": 12.2, "Zn": 22.3, "Ga": 25.7}}, "ground_state": {"method": "r²SCAN", "program": "our DFT code", "energy_above_hull_meV_per_atom": 31, "magnetic_order": "none"}, "run_times": {"this_property": ["Our DFT code, r²SCAN single point with Bader charges (8 atoms, 784 k-points): 23 s on 4 vCPUs (AMD EPYC)."]}}